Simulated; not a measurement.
{"formula": "BiFe0.625Al0.375O3", "space_group": "R3c", "property": "random alloy", "of": {"alloy": "BiFe1-xAlxO3", "x": 0.375}, "method": {"name": "r²SCAN+U (U = 2.5 eV on Fe) on a special quasirandom cell of 80 atoms, at 0 K and without the entropy of mixing; the gap is HSE06's without spin–orbit coupling, from that cell's highest filled level to its lowest empty one", "program": "The DFT code, and icet 4.0 for the arrangement", "known_error": "In our tests on 44 magnetic insulators of 3d metals, HSE06 missed the measured gap, mostly an edge of absorption, by 0.7 eV on average, and was usually too wide."}, "notes": ["The gap is that of one small arrangement, whose outermost levels may lie on a few atoms, so it can differ in a larger cell.", "r²SCAN+U can choose the wrong magnetic order for an end member, or give one to a crystal that really has none.", "Spin–orbit coupling is left out, which may narrow the gap.", "The distances are means over each shared site's 6 nearest atoms.", "The formation energy is relative to rhombohedral Bi, fcc Al, Fe's fitted energy and O₂'s fitted energy.", "Our list of phases has no other structure of this formula, so none was compared."], "structure": {"cell": {"a": 5.515, "c": 13.726}, "sites": [["Bi", "6a", 0, 0, 0], [{"Fe": 0.625, "Al": 0.375}, "6a", 0, 0, 0.222], ["O", "18b", 0.1175, 0.3492, 0.2884]], "relaxed_in": "r²SCAN+U", "starting_structure": "one between the relaxed BiFeO3 and BiAlO3, both begun in the structure of BiFeO3, which is a measured one from the Crystallography Open Database"}, "values": {"band_gap_eV": 3.39, "mixing_energy_meV_per_atom": 12.5, "interaction_parameter_eV_per_shared_site": 0.266, "formation_energy_eV_per_atom": -1.828, "net_spin_moment_μB_per_atom": 0.0, "mean_sizes_of_spin_moments_in_atomic_spheres_μB": {"Fe": 3.9, "O": 0.06}, "density_g_per_cm3": 8.32, "volume_Å3_per_atom": 12.05, "volume_above_vegards_law_percent": 0.5, "mean_nearest_neighbour_distances_Å": {"Fe–O": 2.03, "Al–O": 1.95}}, "ground_state": {"method": "r²SCAN+U", "program": "dft", "energy_above_hull_meV_per_atom": 35}, "notes_on_the_results": {"notes": ["Among measured and predicted phases the hull is of Bi2O3 (P2_1/c), Fe2O3 (R-3c) and Bi2Al4O9 (Pbam), and lies 23 meV per atom below the end members in this structure, from which the mixing energy is taken.", "The cell's spins were started in the antiferromagnetic order that was found for BiFeO3. No other start was tried, so a lower state may exist, and a real alloy's spins may be disordered. The mixing energy is taken from each end member's own lowest state, which for BiAlO3 has no moments.", "The search for the arrangement kept half of the Al atoms on the sites of each direction of spin, as a random alloy has them on average.", "The structure is the supercell's average, in BiFeO3's symmetry, and the atoms lie up to 0.11 Å from its sites. A learned potential took the relaxation's first steps, and DFT finished it."]}, "run_times": {"this_property": ["r²SCAN+U single point, 9 runs: from 5 s (10 atoms, 4×4×4 k-mesh, light settings) to 27 s (10 atoms, 7×7×7 k-mesh, spin-polarised) on 4 vCPUs (Intel Xeon), summing to 1.9 min.", "r²SCAN+U single point, 3 runs (spin-polarised): from 8 s (20 atoms, 32 k-points, light settings) to 15 min (80 atoms, 48 k-points) on 16 vCPUs (Intel Xeon), summing to 15 min.", "r²SCAN+U relaxation, 2 runs (10 atoms, 4×4×4 k-mesh, spin-polarised, 7 steps): 19 to 20 s each on 4 vCPUs (Intel Xeon).", "r²SCAN+U relaxation (80 atoms, 12 k-points, spin-polarised, 6 steps): 9.8 min on 16 vCPUs (Intel Xeon).", "r²SCAN+U single point with band energies, 6 runs (spin-polarised): from 11 s (10 atoms, 7×7×7 k-mesh, bands at 57 k-points) to 19 min (80 atoms, 48 k-points, bands at 67 k-points) on 16 vCPUs (Intel Xeon), summing to 36 min.", "r²SCAN+U single point with band energies (10 atoms, 4×4×4 k-mesh, bands at 15 k-points, spin-polarised): 11 s on 4 vCPUs (Intel Xeon 6975P-C).", "r²SCAN+U+SOC single point with band energies (10 atoms, 4×4×4 k-mesh, bands at 15 k-points): 44 s on 16 vCPUs (Intel Xeon).", "The learned potential PET-MAD, first guess at the structure, which DFT may not use (10 atoms): 13 s on 4 vCPUs (Intel Xeon).", "r²SCAN single point, 3 runs (10 atoms): from 8 s (108 k-points, spin-polarised) to 12 s (7×7×7 k-mesh) on 4 vCPUs (AMD EPYC), summing to 28 s.", "r²SCAN relaxation, 2 runs (10 atoms, 6 steps): 9 s (4×4×4 k-mesh) and 13 s (108 k-points) on 4 vCPUs (AMD EPYC).", "r²SCAN single point with band energies, 3 runs (10 atoms, 7×7×7 k-mesh): from 7 s (bands at 11 k-points) to 13 s (bands at 67 k-points) on 4 vCPUs (AMD EPYC), summing to 30 s.", "The learned potential PET-OMat, relaxations of the shaken end members, with the choice of their supercell (80 atoms): 34 s on 4 vCPUs (Intel Xeon).", "icet and the learned potential PET-OMat, search for a special quasirandom structure, and its relaxation to start DFT from, 2 runs (80 atoms): 28 to 40 s each on 4 vCPUs.", "HSE06 single point with band energies (80 atoms, 8 k-points, bands at 3 k-points, spin-polarised): 15 min on 32 vCPUs (Intel Xeon).", "Together these used 25 vCPU-hours.", "Of these, the runs added for a random alloy's supercell (methods run: r²SCAN+U, a learned potential, r²SCAN, HSE06) used 24 vCPU-hours.", "A calculation may also rest on runs that weren't added for it.", "Its runs, timed or not, include those on its pure end members."]}}